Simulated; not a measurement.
{"step": "NiI* → Ni* + I*", "face": "NiSi₂(111)", "about": "Part of a network of reactions for the thermal atomic layer deposition of NiSi2 on itself. The slab was cut from the crystal at rev-vdW-DF2's lattice (a = 5.437 Å), and is 10.9 Å thick, with its lowest 50% of atoms held and Si outermost. In rev-vdW-DF2 it had the lowest surface energy of 18 endings of 9 low-index faces that aren't polar, each in its smallest cell, at chemical potentials midway between those of the film's equilibria with its two neighbouring solids. In rev-vdW-DF2's tests of this slab with Cl, CO and an adatom, a finer k-mesh than the energies' moved an energy of adsorption by up to 0.02 eV (2.5%), a wider cell (where the site was the same) by 0.009 eV (1.1%), and more held layers by 0.01 eV (1.2%), where the percentages are of those energies' mean size.", "method": "Plane-wave PAW DFT in our DFT code. rev-vdW-DF2 made the structures and vibrations, from starts that learned potentials proposed, and r²SCAN+rVV10, optB88-vdW and RPBE are single points on those structures. optB88-vdW is close kin to rev-vdW-DF2, so their agreement shows little, and RPBE has no dispersion, so it binds large fragments too weakly. A star marks what is adsorbed. Each fragment is alone in its cell on a clean face, where a film that grows is crowded and rough. Energies are electronic, with no zero-point energy unless they say so. The slab is Ni36Si72, with its lowest 54 atoms held, in a cell of 1.15 nm² by 27.5 Å, with a dipole correction. Its k-mesh is 2×2 shifted for structures and 3×3 shifted for energies, which are extrapolated from a Gaussian smearing of 0.2 eV. Each energy had a search for lower electronic states. rev-vdW-DF2's also tested for a magnet, and the other methods have spin only where it found one. Wavenumbers are with the slab held still, so by the reduced mass the stretch of a bond to one of its atoms is too low, by up to about half where that atom is much the lighter. Reactants and products are each at their lowest found, and apart, from runs that aren't among those timed here. Atoms count as bonded within 1.22 times the sum of their covalent radii plus 0.1 Å, and hollows of different stacking aren't told apart.", "search": "The learned potential PET-MAD began 18 scans and 40 guesses with the bonds half made, and refined the lowest, which it also tried at 24 other places. Another learned potential climbed from 32 copies of the lowest tops. DFT tried 3 of the lowest paths, and a lower one may exist. Moves between sites and conformers are taken to be faster than the step. One calculator jumped between all these structures, which is the likely cause of any warning on its trajectory's energy.", "known_errors": ["Against 15 barriers of small molecules on Ru, Rh, Ir and NiAl, derived from measurements (three are those of functionals that match molecular beams, one of them RPBE), the mean absolute error was 0.41 eV (46% of the mean size) in rev-vdW-DF2, 0.50 (55%) in r²SCAN+rVV10, 0.35 (39%) in optB88-vdW and 0.16 (18%) in RPBE. On average rev-vdW-DF2 put the 7 from the gas 0.56 eV (77%) too low, the 5 splittings on the surface 0.29 eV (31%) too low and the 3 recombinations 0.28 eV (22%) too high. In rev-vdW-DF2, 29 differences between them of over 0.2 eV (0.87 on average) were 58% off, and 86% had the right sign. So rev-vdW-DF2 missed our pass mark (0.2 eV and 25%, with differences under 50% off and 85% right in sign). RPBE met it. Trends between faces are barely tested. No measured case had a halogen, a precursor or a large ligand, or was on Mo or a silicide.", "In all 26 whole reactions that were checked against tabulated enthalpies (of metal halides, carbonyls and RuO₄), all four methods put the way from the gaseous precursor to the film too far uphill, by a mean 1.6 to 1.9 eV a molecule (47% to 57% of the mean size). Their spread doesn't show this error, and how it's shared among the steps is unknown.", "A random 162 steps were searched again on PET-MAD alone, about three times as hard and from another seed. In rev-vdW-DF2 its top was over 0.1 eV lower (about 14% of a typical barrier) in 24, and that much higher in 11. Only 10 of the lower ones were converged saddles that lead to the products, and those were at most 0.5 eV lower.", "As a test of the program alone, VASP made r²SCAN+rVV10 single points on the same structures for 1099 steps of smaller fragments without spin. Its barriers differed from our DFT code's by a mean 0.004 eV (0.6% of their mean size), and by at most 0.03."], "outcome": "The top is a saddle that was converged on DFT's forces, with a negative curvature along its mode. DFT relaxations from its two sides gave the structures before and after it. Those could stop at 0.05 eV/Å, so either may be a shelf and no true minimum.", "top_above_the_reactants_eV": {"rev-vdW-DF2": 0.46, "r²SCAN+rVV10": 0.59, "optB88-vdW": 0.44, "RPBE": 0.5, "range": "0.15 eV, 30% of their mean size (0.15 eV without RPBE)"}, "reaction_energy_eV": {"rev-vdW-DF2": 0.06, "r²SCAN+rVV10": 0.02, "optB88-vdW": 0.04, "RPBE": 0.03, "range": "0.04 eV, of values near zero (0.04 eV without RPBE)", "signs": "too near zero to tell"}, "rates": {"about": "By transition-state theory, at kT/h over the highest in free energy of the top and the two sides, with no tunnelling, diffusion or count of equivalent paths. Where two fragments meet, a constant is per site, and is to be multiplied by both coverages. The adsorbate's atoms vibrate harmonically on a rigid slab, with imaginary modes and those under 50 cm⁻¹ raised to that, which understates the entropy of what is loosely bound.", "°C": [200, 300, 400], "forward": {"rev-vdW-DF2_zero_point_change_to_the_top_eV": 0.0, "rev-vdW-DF2_prefactor_over_the_top_at_300_°C_per_s": "1.5e+12", "log10_rate_constant_per_s": {"rev-vdW-DF2": [7.3, 8.1, 8.7], "r²SCAN+rVV10": [6.0, 7.0, 7.8], "optB88-vdW": [7.5, 8.3, 8.9], "RPBE": [6.9, 7.8, 8.5], "range": [1.5, 1.3, 1.1], "range_without_RPBE": [1.5, 1.3, 1.1]}}, "backward": {"rev-vdW-DF2_zero_point_change_to_the_top_eV": -0.01, "rev-vdW-DF2_prefactor_over_the_top_at_300_°C_per_s": "2.0e+12", "log10_rate_constant_per_s": {"rev-vdW-DF2": [8.0, 8.8, 9.3], "r²SCAN+rVV10": [6.3, 7.4, 8.1], "optB88-vdW": [8.1, 8.9, 9.4], "RPBE": [7.4, 8.3, 8.9], "range": [1.8, 1.5, 1.3], "range_without_RPBE": [1.8, 1.5, 1.3]}}}, "in_rev-vdW-DF2": {"apart": {"NiI*": "Ni to 3 Ni and 4 Si; I to 1 Si", "Ni*": "Ni to 3 Ni and 4 Si", "I*": "I to 1 Si"}, "along_the_path": {"before": {"eV_against_the_top_on_the_structures_mesh": -0.45, "parting_Ni1–I2_Å": 2.64, "bonded": "Ni to 3 Ni and 4 Si; I to 1 Si"}, "top": {"eV_against_the_top_on_the_structures_mesh": 0.0, "parting_Ni1–I2_Å": 4.4, "bonded": "Ni to 3 Ni and 4 Si; I to 2 Si"}, "after": {"eV_against_the_top_on_the_structures_mesh": -0.44, "parting_Ni1–I2_Å": 6.14, "bonded": "Ni to 3 Ni and 4 Si; I to 1 Si"}}, "at_the_top": {"bonds_to_the_slab_Å": {"Ni1–Si(s)": [2.19, 2.29, 2.3, 2.3], "Ni1–Ni(s)": [2.54, 2.56, 2.57], "I2–Si(s)": [2.89, 2.95]}, "bader_charge_e": -0.62, "bader_charges_e": {"Ni1": -0.29, "I2": -0.33}, "work_function_eV": {"clean": 4.74, "with_it": 4.9}, "d_band_centre_of_the_bonded_atoms_when_clean_eV": -2.67, "largest_move_of_a_slab_atom_Å": 0.22, "wavenumbers_cm-1": "43i 34 84 200 204 220", "structure_Å": "Ni1 0.00 0.00 0.55; I2 3.87 1.01 2.39; Si(s) -0.02 0.00 -1.64; Ni(s) -1.93 -1.11 -0.73; Ni(s) 1.91 -1.12 -0.74; Ni(s) -0.01 2.22 -0.70; Si(s) 2.00 1.08 0.19; Si(s) -0.01 -2.24 0.08; Si(s) -1.96 1.12 0.10; Si(s) 5.68 1.08 0.07"}}, "run_times": ["a search for a fragment's poses with the learned potential PET-MAD (110 atoms): 193 s on 16 vCPUs (AMD EPYC).", "a search for a step's saddles with the learned potential PET-MAD (110 atoms): 1,504 s on 16 vCPUs (Intel Xeon).", "rev-vdW-DF2 search for a saddle and its ends in our DFT code, with the learned potential PET-MAD choosing the steps, 2 runs (110 atoms): 1,254 to 1,403 s each on 16 vCPUs (Intel Xeon).", "rev-vdW-DF2 relaxation of a slab in our DFT code (108 atoms): 33 s on 16 vCPUs (AMD EPYC).", "rev-vdW-DF2 single point on a slab in our DFT code, with a search for lower electronic states, 3 runs (108 to 110 atoms): 26 to 473 s each on 16 vCPUs (AMD EPYC).", "r²SCAN+rVV10 single point on a slab in our DFT code, with a search for lower electronic states, 2 runs (108 to 110 atoms): 128 to 236 s each on 16 vCPUs (AMD EPYC, Intel Xeon).", "optB88-vdW single point on a slab in our DFT code, with a search for lower electronic states, 2 runs (108 to 110 atoms): 47 to 222 s each on 16 vCPUs (AMD EPYC, Intel Xeon).", "RPBE single point on a slab in our DFT code, with a search for lower electronic states, 2 runs (108 to 110 atoms): 45 to 142 s each on 16 vCPUs (AMD EPYC, Intel Xeon).", "searches for saddles and their ends with a learned potential, and not DFT (110 atoms): 18 s on one shared H100.", "rev-vdW-DF2 force constants of an adsorbate by finite differences in our DFT code (110 atoms): 284 s on 16 vCPUs (AMD EPYC)."]}